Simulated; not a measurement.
{"step": "Sc(Me-amd)3* + H* → Sc(Me-amd)2* + HMe-amd*", "abbreviations": {"HMe-amd": "N,N'-dimethylacetamidine, C4H10N2", "Me-amd": "N,N'-dimethylacetamidinate, C4H9N2"}, "face": "ScSi(010)", "about": "Part of a network of reactions for the thermal atomic layer deposition of ScSi on itself. The slab was cut from the crystal at rev-vdW-DF2's lattice (a = 3.975, b = 9.870, c = 3.658 Å), and is 7.6 Å thick, with its lowest 50% of atoms held and Sc and Si outermost. In rev-vdW-DF2 it had the lowest surface energy of 26 endings of 9 low-index faces that aren't polar, each in its smallest cell, at chemical potentials midway between those of the film's equilibria with its two neighbouring solids. In rev-vdW-DF2's tests of this slab with Cl, CO and an adatom, a finer k-mesh than the energies' moved an energy of adsorption by up to 0.01 eV (0.6%), a wider cell (where the site was the same) by 0.007 eV (0.3%), and more held layers by 0.02 eV (1.1%), where the percentages are of those energies' mean size. Its low work function can bring the program's warning of density in the vacuum, but 7.5 Å more vacuum moved the energies of HN(CH₃)₂, CH₃ and Br by at most 0.001 eV (0.1% of their binding).", "method": "Plane-wave PAW DFT in our DFT code. rev-vdW-DF2 made the structures and vibrations, from starts that learned potentials proposed, and r²SCAN+rVV10, optB88-vdW and RPBE are single points on those structures. optB88-vdW is close kin to rev-vdW-DF2, so their agreement shows little, and RPBE has no dispersion, so it binds large fragments too weakly. A star marks what is adsorbed. Each fragment is alone in its cell on a clean face, where a film that grows is crowded and rough. Energies are electronic, with no zero-point energy unless they say so. The slab is Sc44Si44, with its lowest 44 atoms held, in a cell of 1.60 nm² by 27.5 Å, with a dipole correction. Its k-mesh is 2×2 shifted for structures and 2×2 shifted for energies, which are extrapolated from a Gaussian smearing of 0.2 eV. Each energy had a search for lower electronic states. rev-vdW-DF2's also tested for a magnet, and the other methods have spin only where it found one. Wavenumbers are with the slab held still, so by the reduced mass the stretch of a bond to one of its atoms is too low, by up to about half where that atom is much the lighter. Reactants and products are each at their lowest found, and apart, from runs that aren't among those timed here. For a metal complex that any cycle doses, a whole silane, H2, O2, O3 and N2O, that is only among the forms in which it lands from the gas. Atoms count as bonded within 1.22 times the sum of their covalent radii plus 0.1 Å, and hollows of different stacking aren't told apart.", "search": "The learned potential PET-MAD began 32 scans, and refined the lowest, which it also tried at 24 other places. Another learned potential climbed from 32 copies of the lowest tops. DFT tried 2 of the lowest paths, and a lower one may exist. Moves between sites and conformers are taken to be faster than the step. One calculator jumped between all these structures, which is the likely cause of any warning on its trajectory's energy.", "known_errors": ["Against 15 barriers of small molecules on Ru, Rh, Ir and NiAl, derived from measurements (three are those of functionals that match molecular beams, one of them RPBE), the mean absolute error was 0.41 eV (46% of the mean size) in rev-vdW-DF2, 0.50 (55%) in r²SCAN+rVV10, 0.35 (39%) in optB88-vdW and 0.16 (18%) in RPBE. On average rev-vdW-DF2 put the 7 from the gas 0.56 eV (77%) too low, the 5 splittings on the surface 0.29 eV (31%) too low and the 3 recombinations 0.28 eV (22%) too high. In rev-vdW-DF2, 29 differences between them of over 0.2 eV (0.87 on average) were 58% off, and 86% had the right sign. So rev-vdW-DF2 missed our pass mark (0.2 eV and 25%, with differences under 50% off and 85% right in sign). RPBE met it. Trends between faces are barely tested. No measured case had a halogen, a precursor or a large ligand, or was on Mo or a silicide.", "In all 26 whole reactions that were checked against tabulated enthalpies (of metal halides, carbonyls and RuO₄), all four methods put the way from the gaseous precursor to the film too far uphill, by a mean 1.6 to 1.9 eV a molecule (47% to 57% of the mean size). Their spread doesn't show this error, and how it's shared among the steps is unknown.", "A random 162 steps were searched again on PET-MAD alone, about three times as hard and from another seed. In rev-vdW-DF2 its top was over 0.1 eV lower (about 14% of a typical barrier) in 24, and that much higher in 11. Only 10 of the lower ones were converged saddles that lead to the products, and those were at most 0.5 eV lower.", "As a test of the program alone, VASP made r²SCAN+rVV10 single points on the same structures for 1099 steps of smaller fragments without spin. Its barriers differed from our DFT code's by a mean 0.004 eV (0.6% of their mean size), and by at most 0.03."], "outcome": "The top is a saddle that was converged on DFT's forces, with a negative curvature along its mode. DFT relaxations from its two sides gave the structures before and after it. Those could stop at 0.05 eV/Å, so either may be a shelf and no true minimum. It's the highest point of a path of several stages, not all of which DFT followed.", "top_above_the_reactants_eV": {"rev-vdW-DF2": 1.55, "r²SCAN+rVV10": 1.64, "optB88-vdW": 1.64, "RPBE": 1.62, "range": "0.09 eV, 6% of their mean size (0.09 eV without RPBE)"}, "reaction_energy_eV": {"rev-vdW-DF2": 0.46, "r²SCAN+rVV10": 0.64, "optB88-vdW": 0.56, "RPBE": 0.28, "range": "0.36 eV, 74% of their mean size (0.18 eV without RPBE)", "signs": "agree"}, "rates": {"about": "By transition-state theory, at kT/h over the highest in free energy of the top and the two sides, with no tunnelling, diffusion or count of equivalent paths. Where two fragments meet, a constant is per site, and is to be multiplied by both coverages. The adsorbate's atoms vibrate harmonically on a rigid slab, with imaginary modes and those under 50 cm⁻¹ raised to that, which understates the entropy of what is loosely bound.", "°C": [200, 300, 400], "forward": {"rev-vdW-DF2_zero_point_change_to_the_top_eV": -0.03, "rev-vdW-DF2_prefactor_over_the_top_at_300_°C_per_s": "6.2e+12", "log10_rate_constant_per_s": {"rev-vdW-DF2": [-3.4, -0.6, 1.4], "r²SCAN+rVV10": [-4.4, -1.4, 0.8], "optB88-vdW": [-4.4, -1.3, 0.8], "RPBE": [-4.1, -1.1, 1.0], "range": [1.0, 0.8, 0.6], "range_without_RPBE": [1.0, 0.8, 0.6]}}, "backward": {"rev-vdW-DF2_zero_point_change_to_the_top_eV": -0.08, "rev-vdW-DF2_prefactor_over_the_top_at_300_°C_per_s": "1.1e+13", "log10_rate_constant_per_s": {"rev-vdW-DF2": [2.2, 4.1, 5.4], "r²SCAN+rVV10": [3.1, 4.9, 6.1], "optB88-vdW": [2.3, 4.2, 5.5], "RPBE": [-0.5, 1.9, 3.6], "range": [3.6, 3.0, 2.5], "range_without_RPBE": [0.9, 0.8, 0.7]}}}, "in_rev-vdW-DF2": {"apart": {"Sc(Me-amd)3*": "Sc to 4 Sc and 1 Si; N to 1 Sc (×4)", "H*": "H to 2 Sc", "Sc(Me-amd)2*": "Sc to 4 Sc and 1 Si; N to 1 Sc (×4)", "HMe-amd*": "N to 1 Sc (×2); C to 2 Sc"}, "along_the_path": {"before": {"eV_against_the_top_on_the_structures_mesh": -1.12, "parting_Sc1–N21_Å": 2.36, "forming_N27–H47_Å": 2.72, "bonded": "Sc to 4 Sc and 1 Si; N to 1 Sc (×4); H to 2 Sc"}, "top": {"eV_against_the_top_on_the_structures_mesh": 0.0, "parting_Sc1–N21_Å": 2.26, "forming_N27–H47_Å": 1.37, "bonded": "Sc to 3 Sc and 1 Si; N to 1 Sc (×4); H to 1 Sc"}, "after": {"eV_against_the_top_on_the_structures_mesh": -0.36, "parting_Sc1–N21_Å": 2.32, "forming_N27–H47_Å": 1.05, "bonded": "Sc to 4 Sc and 1 Si; N to 1 Sc (×4)"}}, "at_the_top": {"bonds_to_the_slab_Å": {"Sc1–Si(s)": [2.9], "Sc1–Sc(s)": [3.38, 3.46, 3.59], "N6–Sc(s)": [2.26], "N12–Sc(s)": [2.31], "N21–Sc(s)": [2.21], "N27–Sc(s)": [2.28], "H47–Sc(s)": [2.01]}, "own_bonds_Å": {"Sc1–N6": 2.44, "C2–N6": 1.47, "Sc1–C7": 2.65, "N6–C7": 1.35, "C7–C8": 1.5, "Sc1–N12": 2.4, "C7–N12": 1.34, "N12–C13": 1.46, "Sc1–N21": 2.26, "C17–N21": 1.47, "Sc1–C22": 2.37, "N21–C22": 1.4, "C22–C23": 1.5, "Sc1–N27": 2.48, "C22–N27": 1.39, "N27–C28": 1.48, "Sc1–N36": 2.27, "C32–N36": 1.45, "Sc1–C37": 2.7, "N36–C37": 1.33, "C37–C38": 1.51, "Sc1–N42": 2.27, "C37–N42": 1.34, "N42–C43": 1.45}, "bader_charge_e": -1.01, "bader_charges_e": {"Sc1": 1.72, "C2": 0.29, "N6": -1.23, "C7": 0.96, "C8": 0.01, "N12": -1.23, "C13": 0.31, "C17": 0.3, "N21": -1.21, "C22": 0.63, "C23": 0.03, "N27": -1.14, "C28": 0.29, "C32": 0.35, "N36": -1.19, "C37": 0.99, "C38": -0.0, "N42": -1.18, "C43": 0.37}, "work_function_eV": {"clean": 2.94, "with_it": 2.26}, "d_band_centre_of_the_bonded_atoms_when_clean_eV": 1.38, "largest_move_of_a_slab_atom_Å": 0.15, "wavenumbers_cm-1": "1061i 46 53 57 63 70 75 78 85 101 104 108 117 127 135 143 145 152 156 163 175 187 192 206 209 216 230 237 247 273 277 287 291 300 308 317 322 331 342 349 357 387 389 472 499 512 533 538 546 567 567 572 733 781 786 826 926 938 947 984 992 998 1011 1017 1046 1060 1068 1075 1078 1082 1089 1099 1104 1106 1118 1125 1132 1135 1141 1174 1271 1290 1314 1329 1339 1348 1349 1370 1376 1380 1391 1394 1399 1401 1407 1416 1418 1419 1422 1426 1431 1436 1440 1442 1442 1447 1449 1452 1455 1458 1460 1463 1479 1526 2829 2842 2848 2874 2880 2882 2888 2895 2896 2922 2927 2935 2940 2945 2945 2947 2954 2954 2972 2991 2993 2996 2998 3041 3044 3048 3076", "structure_Å": "Sc1 0.00 0.00 2.42; C2 -3.47 -0.06 2.97; H3 -3.65 -1.01 2.45; H4 -4.41 0.52 2.93; H5 -3.24 -0.29 4.03; N6 -2.35 0.62 2.30; C7 -1.91 1.79 2.80; C8 -2.62 2.53 3.90; H9 -3.49 1.99 4.28; H10 -2.96 3.50 3.50; H11 -1.94 2.74 4.74; N12 -0.77 2.27 2.29; C13 -0.23 3.48 2.90; H14 -0.91 4.34 2.81; H15 0.03 3.34 3.97; H16 0.71 3.77 2.38; C17 -1.29 -2.93 3.02; H18 -1.03 -3.99 3.23; H19 -1.54 -2.44 3.98; H20 -2.21 -2.93 2.40; N21 -0.23 -2.24 2.28; C22 0.99 -2.08 2.95; C23 1.34 -2.87 4.17; H24 2.08 -2.36 4.80; H25 0.46 -3.05 4.80; H26 1.76 -3.87 3.91; N27 1.98 -1.48 2.18; C28 3.25 -1.21 2.89; H29 3.90 -0.59 2.25; H30 3.80 -2.15 3.09; H31 3.05 -0.68 3.83; C32 2.65 1.94 3.74; H33 3.04 2.00 2.71; H34 2.44 2.98 4.06; H35 3.48 1.56 4.38; N36 1.49 1.09 3.75; C37 0.77 0.90 4.85; C38 1.13 1.48 6.19; H39 1.87 2.28 6.11; H40 0.24 1.88 6.71; H41 1.55 0.70 6.85; N42 -0.32 0.14 4.67; C43 -1.13 -0.22 5.81; H44 -0.53 -0.68 6.63; H45 -1.68 0.63 6.26; H46 -1.88 -0.97 5.52; H47 2.40 -2.32 1.19; Si(s) -0.24 -0.06 -0.47; Sc(s) 2.38 -0.64 0.10; Sc(s) -0.56 -2.73 0.15; Sc(s) 0.00 2.59 0.13; Sc(s) -2.86 0.47 0.10"}}, "notes": ["Whatever has over nine atoms other than H is in a wider cell than the rest. Each energy is taken against its own cell's clean slab."], "run_times": ["a search for a fragment's poses with the learned potential PET-MAD (134 atoms): 4,236 s on 16 vCPUs (AMD EPYC).", "a search for a step's saddles with the learned potential PET-MAD (135 atoms): 4,983 s on 16 vCPUs (AMD EPYC).", "rev-vdW-DF2 search for a saddle and its ends in our DFT code, with the learned potential PET-MAD choosing the steps (135 atoms): 2,329 s on 16 vCPUs (Intel Xeon).", "rev-vdW-DF2 relaxation of a slab in our DFT code (88 atoms): 95 s on 16 vCPUs (Intel Xeon).", "rev-vdW-DF2 single point on a slab in our DFT code, with a search for lower electronic states, 3 runs (88 to 135 atoms): 34 to 303 s each on 16 vCPUs (AMD EPYC).", "r²SCAN+rVV10 single point on a slab in our DFT code, with a search for lower electronic states, 2 runs (88 to 135 atoms): 173 to 183 s each on 16 vCPUs (AMD EPYC, Intel Xeon).", "optB88-vdW single point on a slab in our DFT code, with a search for lower electronic states, 2 runs (88 to 135 atoms): 49 to 198 s each on 16 vCPUs (AMD EPYC, Intel Xeon).", "RPBE single point on a slab in our DFT code, with a search for lower electronic states, 2 runs (88 to 135 atoms): 48 to 65 s each on 16 vCPUs (Intel Xeon).", "searches for saddles and their ends with a learned potential, and not DFT (135 atoms): 33 s on one shared H100.", "rev-vdW-DF2 force constants of an adsorbate by finite differences in our DFT code, 8 runs (135 atoms): 866 to 2,740 s each on 16 vCPUs (AMD EPYC, Intel Xeon)."]}